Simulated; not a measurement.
{"formula": "Pd2IrSe2", "space_group": "Ibam", "property": "band gap", "method": {"name": "HSE06, without phonons or spin–orbit coupling, but for the values that name the coupling", "program": "dft", "known_error": "In our tests HSE06 closed several narrow gaps, of up to 0.3 eV, and an optical one of 0.75 eV. A zero can also be false where the real crystal has a lower symmetry."}, "notes": ["The calculation keeps the crystal's symmetry, so it could miss a gap that needs orbitals or charges to order, or atoms to pair."], "values": {"band_gap_eV": 0.0, "band_gap_with_spin_orbit_eV": 0.0}, "structure": {"cell": {"a": 6.094, "b": 10.446, "c": 5.418}, "sites": [["Pd", "8j", 0.1231, 0.3864, 0], ["Ir", "4a", 0, 0, 0.25], ["Se", "8j", 0.2241, 0.1466, 0]], "relaxed_in": "r²SCAN", "starting_structure": "a calculated one from the Alexandria database"}, "ground_state": {"method": "r²SCAN", "program": "dft", "energy_above_hull_meV_per_atom": 126, "band_gap_eV": 0.0, "band_gap_with_spin_orbit_eV": 0.0, "magnetic_order": "none"}, "notes_on_the_results": {"notes": ["When HSE06 is made self-consistent with spin–orbit coupling, there is still no gap."]}, "run_times": {"this_property": ["HSE06 single point with band energies (10 atoms, 5×5×5 k-mesh, bands at 10 k-points): 57 s on 16 vCPUs (Intel Xeon).", "HSE06 single point (10 atoms, 5×5×5 k-mesh): 37 s on 16 vCPUs (Intel Xeon).", "r²SCAN+SOC single point with band energies (10 atoms, 144 k-points, with a search for the band edges over many further k-points): 26 s on 16 vCPUs (Intel Xeon).", "HSE06+SOC single point with band energies (10 atoms, 5×5×5 k-mesh, bands at 4 k-points): 2.7 min on 32 vCPUs (AMD EPYC).", "Together these used 2.0 vCPU-hours."]}}